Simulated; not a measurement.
{"formula": "Rb2Zn3(P2O7)2", "space_group": "P2_1", "property": "spin–orbit splittings at the band edges", "method": {"name": "r²SCAN with spin–orbit coupling", "program": "dft", "known_error": "In our tests on 11 semiconductors with no atom heavier than tellurium, r²SCAN's split-off energies were typically 5% under the measured ones (in Carrier and Wei, arXiv:cond-mat/0403409), while its gaps are usually too narrow, and its spin splittings have had only one test against measurement (Sakano et al., arXiv:1205.3005)."}, "notes": ["The bands, and so the gap, were made self-consistent with spin–orbit coupling, with no atom moved.", "Coordinates of k are in the reciprocal axes of the conventional cell.", "The remaining notes are on the crystal's structure and ground state.", "The gap in r²SCAN is typically 20 to 30% too narrow, by our tests."], "structure": {"cell": {"a": 7.206, "b": 7.232, "c": 13.242, "beta": 92.36}, "sites": [["Rb", "2a", 0.0531, 0, 0.082], ["Rb", "2a", 0.3886, 0.2571, 0.5919], ["Zn", "2a", 0.208, 0.6339, 0.2369], ["Zn", "2a", 0.2087, 0.7519, 0.5976], ["Zn", "2a", 0.4522, 0.6637, 0.8862], ["P", "2a", 0.1121, 0.9773, 0.3922], ["P", "2a", 0.1656, 0.9653, 0.8087], ["P", "2a", 0.3644, 0.2674, 0.3161], ["P", "2a", 0.4344, 0.2396, 0.8882], ["O", "2a", 0.0045, 0.0699, 0.8528], ["O", "2a", 0.0859, 0.5159, 0.5774], ["O", "2a", 0.1217, 0.864, 0.2969], ["O", "2a", 0.1255, 0.9192, 0.6985], ["O", "2a", 0.1867, 0.183, 0.3693], ["O", "2a", 0.2229, 0.8037, 0.8765], ["O", "2a", 0.2375, 0.9039, 0.4783], ["O", "2a", 0.3423, 0.101, 0.8045], ["O", "2a", 0.3382, 0.4231, 0.8671], ["O", "2a", 0.3441, 0.4755, 0.3315], ["O", "2a", 0.3502, 0.2128, 0.2055], ["O", "2a", 0.3609, 0.7415, 0.1333], ["O", "2a", 0.3928, 0.1606, 0.991], ["O", "2a", 0.469, 0.6854, 0.6257]], "relaxed_in": "r²SCAN", "starting_structure": "a measured one from the Crystallography Open Database"}, "values": {"r²SCAN_gap_without_the_coupling_eV": 4.94, "r²SCAN_gap_with_the_coupling_eV": 4.93, "valence_top_at": "near k = (0.5, 0, −0.42)", "conduction_bottom_at": "Γ", "valence_spin_splitting_meV": 1, "valence_spin_splitting_coefficient_α_eV_Å": "under 0.05", "conduction_spin_splitting_meV": 0, "conduction_spin_splitting_coefficient_α_eV_Å": "under 0.05"}, "ground_state": {"method": "r²SCAN", "program": "dft", "energy_above_hull_meV_per_atom": 0, "magnetic_order": "none"}, "notes_on_the_results": {"notes": ["Without the coupling, neither edge is a threefold level that lies clear of the other bands, so no split-off energy is given.", "Spins at the valence edge: the band's two branches lie within 1 meV of each other. Near the zone-boundary point k = (0.5, 0, −0.5) they have no splitting that is linear in k, or one with a coefficient under 0.05 eV Å. The fit gives about 0.008, which is too small to be resolved here.", "Spins at the conduction edge: the band's two branches lie within 1 meV of each other. Near Γ they have no splitting that is linear in k, or one with a coefficient under 0.05 eV Å."]}, "run_times": {"this_property": ["r²SCAN+SOC single point with band energies (46 atoms, 18 k-points, with a search for the band edges over many further k-points): 5.2 min on 16 vCPUs (AMD EPYC)."]}}